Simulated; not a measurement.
{"formula": "Bi5Ga3Cl12", "space_group": "R-3c", "property": "phonon spectrum", "method": {"name": "harmonic phonons by finite displacements in r²SCAN+rVV10", "program": "The DFT code for the forces and phonopy 4.13 for the interpolation, with our own scripts for the force constants and sums", "known_error": "In our tests of r²SCAN on insulators without moments, the highest optical frequency at Γ, without any longitudinal shift, was typically 1.3% from the measured one (91 crystals) and the entropy at 298 K 1.2% (62), with nine in ten within about 6 and 4%, but one soft polar mode was 30% too low."}, "notes": ["The LO–TO splitting is from Born charges and ε∞ found by perturbation theory with r²SCAN.", "The optical frequencies at Γ are without the shift of the longitudinal modes.", "The sums over the modes are given whether or not the crystal survives to each temperature, and leave out anharmonicity and thermal expansion.", "An instability between the calculated wavevectors could be missed, as could a weak one to a uniform strain.", "The Debye temperature is that of a Debye spectrum with the same mean frequency, and can lie far from the usual one, which rests on the sound waves.", "A negative frequency is an imaginary one.", "The vibrations are calculated without spin–orbit coupling, which can shift them with such heavy atoms.", "The remaining notes are on the crystal's structure and ground state.", "A measured crystal that otherwise matches it is reported with a distortion to a lower symmetry, which the calculated one lacks.", "Without spin–orbit coupling, the gap in r²SCAN+rVV10 of a compound of Pb, Bi or Po can be far wider than the real one, as it is in PbTe and Bi₂Te₃.", "With spin–orbit coupling a gap in r²SCAN+rVV10 is usually too narrow, so it needn't be nearer the real one than the gap without."], "caution": "Some of these results are doubtful; see the notes after them.", "values": {"has_imaginary_modes": false, "highest_frequency_cm-1": 392, "optical_frequencies_at_gamma_cm-1": [14, 14, 18, 18, 21, 24, 24, 25, 28, 33, 33, 34, 34, 34, 39, 46, 47, 47, 47, 47, 50, 52, 59, 59, 60, 60, 62, 62, 63, 63, 63, 66, 66, 66, 67, 67, 70, 76, 76, 76, 78, 78, 79, 82, 83, 83, 83, 90, 90, 90, 97, 99, 99, 100, 100, 107, 107, 111, 111, 111, 111, 111, 112, 112, 119, 132, 132, 135, 135, 136, 136, 138, 138, 140, 140, 140, 141, 141, 143, 150, 152, 152, 152, 154, 154, 156, 156, 156, 157, 157, 158, 158, 168, 339, 339, 340, 340, 341, 341, 351, 351, 352, 352, 352, 355, 364, 367, 369, 369, 369, 369, 377, 379, 379, 381, 381, 383], "highest_longitudinal_frequency_at_gamma_cm-1": 392, "dispersion_cm-1": {"(ζ, 0, 0)": {"ζ = 0": [0, 0, 0, 14, 14, 18, 18, 21, 24, 24, 25, 28, 33, 33, 34, 34, 37, 39, 46, 47, 47, 47, "…", 377, 379, 379, 381, 383, 387], "ζ = 3/4*": [7, 10, 11, 13, 15, 21, 21, 24, 26, 26, 28, 32, 33, 34, 34, "…", 378, 380, 380, 381, 385, 387], "ζ = 3/2*": [8, 10, 11, 12, 13, 14, 18, 26, 26, 30, 30, 32, 35, 36, 37, "…", 380, 380, 382, 383, 385]}, "(ζ, ζ, 0)": {"ζ = 0": [0, 0, 0, 14, 14, 18, 18, 21, 24, 24, 25, 28, 33, 33, 34, 34, 37, 39, 46, 47, 47, 47, "…", 377, 379, 379, 381, 383, 387], "ζ = 1/3*": [-3, 5, 11, 13, 14, 16, 23, 25, 27, 29, 32, 32, 34, 35, 36, "…", 379, 381, 382, 384, 384], "ζ = 1/2*": [8, 10, 11, 12, 13, 14, 18, 26, 26, 30, 30, 32, 35, 36, 37, "…", 380, 380, 382, 383, 385]}, "(0, 0, ζ)": {"ζ = 0": [0, 0, 0, 14, 14, 18, 18, 21, 24, 24, 26, 28, 33, 33, 34, 34, 39, 41, 46, 47, 47, 47, 47, 50, "…", 369, 369, 369, 369, 379, 379, 381, 381, 383, 392], "ζ = 3/4*": [7, 7, 15, 15, 18, 18, 18, 22, 25, 25, 26, 27, 32, 32, 35, 35, 38, 41, 44, 45, 45, 46, 46, "…", 370, 370, 379, 379, 381, 381, 384, 391], "ζ = 3/2*": [13, 13, 13, 13, 22, 22, 22, 22, 24, 24, 26, 26, 34, 34, 34, 34, 39, 39, 45, 45, 45, 45, 45, 45, 60, 60, 61, 61, 61, 61, 65, 65, 65, 65, 69, 69, 69, 69, 70, 70, 74, 74, 74, 74, 77, 77, "…", 353, 353, 366, 366, 370, 370, 370, 370, 379, 379, 379, 379, 387, 387]}}, "density_of_states": {"bin_width_cm-1": 20, "percent_of_modes": [5, 9, 9, 15, 10, 8, 8, 14, 2, 0, 0, 0, 0, 0, 0, 0, 2, 8, 7, 3]}, "mean_frequency_cm-1": 143, "mean_frequency_by_element_cm-1": {"Bi": 71, "Ga": 193, "Cl": 161}, "debye_temperature_of_the_mean_frequency_K": 275, "widest_gap_cm-1": 168, "branch_groups": [{"branches": 58, "range_cm-1": [0, 100], "kinetic_energy_percent": {"Cl": 50, "Bi": 38, "Ga": 12}}, {"branches": 10, "range_cm-1": [107, 119], "kinetic_energy_percent": {"Cl": 60, "Bi": 38}}, {"branches": 28, "range_cm-1": [132, 171], "kinetic_energy_percent": {"Cl": 70, "Ga": 15, "Bi": 15}}, {"branches": 6, "range_cm-1": [339, 342], "kinetic_energy_percent": {"Cl": 99}}, {"branches": 6, "range_cm-1": [351, 356], "kinetic_energy_percent": {"Cl": 66, "Ga": 34}}, {"branches": 12, "range_cm-1": [364, 392], "kinetic_energy_percent": {"Cl": 63, "Ga": 37}}], "zero_point_energy_meV_per_atom": 26.7, "vibrational_free_energy_meV_per_atom": {"50 K": 24, "100 K": 16, "200 K": -13, "298 K": -53, "600 K": -219, "1000 K": -499}, "vibrational_entropy_J_per_K_mol_atoms": {"50 K": 10.3, "100 K": 20.7, "200 K": 34.7, "298 K": 43.8, "600 K": 60.6, "1000 K": 73.2}, "isochoric_heat_capacity_J_per_K_mol_atoms": {"50 K": 12.0, "100 K": 17.8, "200 K": 22.1, "298 K": 23.5, "600 K": 24.5, "1000 K": 24.8}, "isochoric_specific_heat_at_298_K_J_per_g_K": 0.28, "mean_on_site_force_constant_N_per_m": {"Bi": 89, "Ga": 232, "Cl": 83}, "rms_displacement_along_one_axis_at_298_K_Å": null, "rms_displacement_along_one_axis_at_0_K_Å": null, "rms_displacement_by_axis_at_298_K_Å": null}, "structure": {"cell": {"a": 11.753, "c": 29.934}, "sites": [["Bi", "12c", 0, 0, 0.1714], ["Bi", "18e", 0.1606, 0, 0.25], ["Ga", "18e", 0.5256, 0, 0.25], ["Cl", "36f", 0.0046, 0.4226, 0.1902], ["Cl", "36f", 0.0558, 0.2169, 0.4095]], "relaxed_in": "r²SCAN+rVV10", "starting_structure": "a calculated one from the Materials Project"}, "ground_state": {"method": "r²SCAN+rVV10", "program": "dft", "energy_above_hull_meV_per_atom": 0, "magnetic_order": "none"}, "notes_on_the_results": {"notes": ["The force constants are from frozen waves at Γ alone, on a superlattice that is at least 11 Å across.", "No mode is imaginary at the wavevectors that were calculated. Between them the interpolation dips to 9i cm⁻¹ in a few modes, which is probably its own error.", "No wave that doubles the cell was calculated.", "The displacements are unsettled and may be far off, and the sums at 50 to 200 K are less sure than the rest, since they rest on the longest waves, which the interpolation makes too soft.", "The dispersion's lines are in the reciprocal axes of the conventional cell, and run from Γ up to the wave that doubles the primitive cell. A point with * is interpolated, which is least sure for the lowest branches, and can make a real mode imaginary. At ζ = 0 the longitudinal modes have their shift for that direction. Here the interpolation may well make the lowest modes too soft. Only the lowest and the highest modes are listed, and … stands for the rest.", "The remaining notes are on the crystal's structure and ground state.", "The ground state's band edges weren't searched for again with spin–orbit coupling, so its gap with that may be too wide."]}, "run_times": {"this_property": ["r²SCAN+rVV10 single point, 23 runs (40 atoms, 3×3×3 k-mesh): 17 s to 2.7 min each on 16 vCPUs, summing to 29 min.", "r²SCAN DFPT permittivity and Born charges with their ground state (40 atoms, 16 k-points, further k-points of its own for the field's response): 58 s on 16 vCPUs (Intel Xeon).", "phonopy, phonon spectrum and thermal properties from given force constants (40 atoms): 8 s on 4 vCPUs (AMD EPYC).", "phonopy, phonon density of states from given force constants (40 atoms): 3 s on 4 vCPUs (AMD EPYC).", "phonopy, phonon dispersion from given force constants (40 atoms): 2 s on 4 vCPUs (AMD EPYC).", "Together these used 8.1 vCPU-hours."]}}